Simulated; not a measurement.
{"formula": "C11H6F5NO2", "space_group": "P-1", "property": "spin–orbit splittings at the band edges", "method": {"name": "r²SCAN with spin–orbit coupling", "program": "dft", "known_error": "In our tests on 11 semiconductors with no atom heavier than tellurium, r²SCAN's split-off energies were typically 5% under the measured ones (in Carrier and Wei, arXiv:cond-mat/0403409), while its gaps are usually too narrow, and its spin splittings have had only one test against measurement (Sakano et al., arXiv:1205.3005)."}, "notes": ["The bands, and so the gap, were made self-consistent with spin–orbit coupling, with no atom moved.", "The crystal has an inversion, which with time reversal keeps every level twofold, so no band's spins are split.", "Coordinates of k are in the reciprocal axes of the conventional cell.", "The remaining notes are on the crystal's structure and ground state.", "In a crystal of molecules, the gap in r²SCAN+rVV10 was typically 35 to 45% narrower than by G₀W₀ in our tests."], "caution": "The crystal's structure or ground state is in some doubt; see the notes after the results.", "values": {"r²SCAN_gap_without_the_coupling_eV": 2.87, "r²SCAN_gap_with_the_coupling_eV": 2.87, "valence_top_at": "zone-boundary point k = (0.5, −0.5, 0.5)", "conduction_bottom_at": "zone-boundary point k = (0.5, 0, −0.5)", "valence_spin_splitting_meV": 0, "valence_spin_splitting_coefficient_α_eV_Å": 0, "conduction_spin_splitting_meV": 0, "conduction_spin_splitting_coefficient_α_eV_Å": 0}, "structure": {"cell": {"a": 7.104, "b": 8.575, "c": 8.869, "alpha": 109.39, "beta": 91.31, "gamma": 95.18}, "sites": [["C", "2i", 0.1097, 0.3253, 0.2621], ["C", "2i", 0.1384, 0.4989, 0.3317], ["C", "2i", 0.135, 0.2454, 0.1013], ["C", "2i", 0.1735, 0.1444, 0.7326], ["C", "2i", 0.1961, 0.5969, 0.2421], ["C", "2i", 0.1919, 0.3446, 0.0106], ["C", "2i", 0.2247, 0.5196, 0.0799], ["C", "2i", 0.2874, 0.5826, 0.9588], ["C", "2i", 0.292, 0.4515, 0.8199], ["C", "2i", 0.3235, 0.0181, 0.7089], ["C", "2i", 0.375, 0.4643, 0.6744], ["H", "2i", 0.0693, 0.2509, 0.336], ["H", "2i", 0.1195, 0.557, 0.4582], ["H", "2i", 0.1147, 0.1115, 0.0513], ["H", "2i", 0.2226, 0.7304, 0.296], ["H", "2i", 0.3311, 0.7101, 0.9708], ["H", "2i", 0.4756, 0.6274, 0.5848], ["O", "2i", 0.4066, 0.6202, 0.6811], ["O", "2i", 0.4161, 0.3455, 0.5616], ["N", "2i", 0.2317, 0.3031, 0.8489], ["F", "2i", 0.0173, 0.0733, 0.7803], ["F", "2i", 0.1257, 0.1571, 0.5907], ["F", "2i", 0.2626, 0.8784, 0.5903], ["F", "2i", 0.3479, 0.9835, 0.844], ["F", "2i", 0.4894, 0.0786, 0.6745]], "relaxed_in": "r²SCAN+rVV10", "starting_structure": "a measured one from the Crystallography Open Database"}, "ground_state": {"method": "r²SCAN+rVV10", "program": "dft", "energy_above_hull_meV_per_atom": 263, "magnetic_order": "none"}, "notes_on_the_results": {"notes": ["Without the coupling, the valence edge at the zone-boundary point k = (0.5, −0.5, 0.5) has three levels within 269 meV. With it, the second pair of levels there lies 253 meV lower than the first, and the third 269 meV lower. The closest fit to one threefold level has a split-off energy of under 1 meV. That doesn't count as a value, since unrelated levels can fit so small an energy by chance.", "Without the coupling, the conduction edge isn't a threefold level that lies clear of the other bands, so it gets no split-off energy.", "The remaining notes are on the crystal's structure and ground state.", "Its volume ends 7% smaller and its cell's a ends 7% shorter than in the measured structure from which it began. The calculation leaves out thermal and zero-point expansion."]}, "run_times": {"this_property": ["r²SCAN single point, 2 runs (50 atoms): 8 s (24 k-points) and 31 s (96 k-points) on 16 vCPUs.", "r²SCAN single point with band energies, 3 runs (50 atoms, 24 k-points): from 14 s (bands at 15 k-points) to 33 s (bands at 108 k-points) on 16 vCPUs, summing to 64 s.", "r²SCAN+SOC single point with band energies (50 atoms, 24 k-points, with a search for the band edges over many further k-points): 32 s on 16 vCPUs (AMD EPYC).", "Together these used 36 vCPU-minutes."]}}